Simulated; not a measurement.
{"material": "amorphous SiO₂/largely crystalline HfO₂ with an oxide layer of W", "family": "dipole layers between amorphous silica and largely crystalline hafnia", "design": {"dopant": "W", "codopant": null, "share": 50}, "added_cations_1e14_per_cm2": {"W": 7.26}, "method": "Learned potentials made this structure. NEP89 quenched the two films, and PET-MAD relaxed them, and then, with every mass set to 25 u, melted the middle of the stack at 5000 K, held it at 3200 K for 4.5 ps, cooled it to 1400 K in 9 ps and then to 100 K, and relaxed it. r²SCAN at 500 eV (PAW, Γ point, dipole correction) then relaxed it for up to 12 steps, towards 0.12 eV/Å. Atoms tagged 0 stayed where the potentials put them, and those tagged 2 moved as one body. The undoped stacks' and crystalline oxides' values were calculated beforehand in the DFT code, with the same PAW files. A threshold shift is the vacuum step of a blank, which is the same stack with a layer of HfO₂, less this stack's.", "check_against_measurements": "This method missed its check: for six elements, differences between mean shifts were 0.32 V off, where 0.25 was allowed and predicting no change gives 0.44. That supports a large change's direction, and not its size. The other quantities are unchecked. No measured shift was compared for W.", "limits": "There is no silicon channel, gate metal or fixed charge, and the layer was put at the interface by hand. The potentials have no explicit long-range electrostatics. PET-MAD's energies favour large dipoles more than r²SCAN's do, so it probably exaggerates differences between layers. The slab's free faces can set its gap. The melt's height is fixed by an assumed volume for each oxide, which the added thickness mostly repeats.", "note": "This is one small glass. Its step scatters from glass to glass by 0.6 to 1.2 V, depending on the layer, so only the mean of many is a prediction. A state's shares are as the DFT code divides it among the atoms, and another division would give other shares.", "zero_of_the_shifts": "The blank only adds HfO₂ to HfO₂, which should shift nothing, yet its vacuum step lies 0.26 ± 0.05 V from that of the stack with no layer, for an unknown cause. So the zero of these shifts is unsure by about that much, and those from the blank were mostly more negative than the measured ones. This layer's mean shift is negative from the blank and positive from the stack with no layer, so the calculation doesn't show which way it moves a threshold.", "threshold_shift_of_all_cells_V": {"mean": -0.239, "standard_error": 0.08, "cells": 127, "mean_from_the_stack_with_no_layer": 0.022}, "r2SCAN": {"vacuum_step_hafnia_less_silica_eV": -1.832, "slab_gap_eV": 2.531, "highest_filled_state_shares": {"O": 0.95, "Si": 0.03, "Hf": 0.0, "W": 0.01}, "lowest_empty_state_shares": {"O": 0.4, "Si": 0.01, "Hf": 0.02, "W": 0.57}, "threshold_shift_V": 0.493, "largest_force_left_eV_per_angstrom": 0.578, "dopants": {"W": {"effective_coordination_number": 4.69, "oxygen_bond_angstrom": 1.845, "share_of_its_oxygens_on_Si": 0.23, "share_of_its_oxygens_on_Hf": 0.51}}, "Si_O_Si_bridges": 44, "oxygens_on_one_Si": 8, "O_O_bonds": 0}, "structure_from_the_learned_potentials": {"cell_angstrom": [10.5, 10.5, 31.0], "elements": "O Si O O O O Si O O O Si O O O Si O O Si O Si O Si O O O Si O Si Si O Si Si O O O O Si O O O O O Si O O O O O Si Si Si Si O O O O O O O O Si O O Si Si Si O O Si O Si O Hf O O O Hf Hf Hf O O O Hf Hf O O O Hf Hf O O Hf O O O O Hf O O Hf Hf Hf O O O O O O Hf O Hf O O O O O Hf O Hf Hf O Hf O Hf O O O O O O Hf O Hf O O O O O Hf Hf O O O O O W O W O O W W O W O O O O W O O W O O W O O O O O O O O O O O", "tags": "10101111011001011011101010001011110111000010000100101010010000010110110022222221112212211212111112211222112221112121212121212121221122121211121111111111111111111111111111111111", "positions_angstrom": [[6.804, 0.342, 13.715], [9.276, 6.598, 8.892], [0.968, 10.134, 9.703], [2.996, 5.014, 5.174], [8.808, 0.738, 16.971], [0.196, 9.732, 12.216], [10.5, 6.101, 11.422], [7.751, 5.792, 14.17], [1.563, 6.036, 6.905], [9.178, 6.331, 10.484], [0.073, 0.22, 10.92], [9.256, 2.443, 7.459], [2.486, 1.594, 8.899], [0.435, 9.968, 18.251], [8.118, 1.306, 7.348], [9.023, 0.268, 10.493], [3.77, 7.844, 11.472], [5.619, 5.34, 8.446], [2.853, 10.496, 11.336], [2.504, 0.19, 9.744], [6.545, 8.148, 13.658], [3.418, 9.474, 7.429], [3.517, 4.962, 11.826], [8.483, 7.932, 8.373], [0.986, 1.331, 15.974], [4.455, 5.193, 5.877], [5.246, 6.572, 5.515], [1.819, 4.564, 6.242], [5.997, 0.9, 12.404], [4.248, 5.209, 7.535], [3.797, 9.373, 12.06], [0.038, 3.207, 10.311], [1.531, 6.569, 11.11], [0.184, 4.452, 11.376], [0.328, 7.123, 8.838], [5.245, 10.076, 11.889], [7.35, 9.417, 14.356], [0.584, 1.815, 11.032], [0.644, 3.569, 8.746], [4.739, 2.2, 7.592], [10.146, 8.079, 6.464], [4.772, 8.794, 6.853], [6.346, 6.604, 14.067], [6.522, 4.073, 7.926], [7.016, 1.912, 6.314], [3.622, 9.763, 9.031], [6.17, 6.789, 7.973], [6.99, 1.58, 11.364], [5.922, 2.996, 6.835], [5.887, 7.631, 6.6], [8.057, 1.538, 10.175], [8.675, 8.676, 6.948], [3.17, 7.632, 15.891], [8.685, 10.321, 6.996], [8.934, 2.904, 10.159], [0.257, 4.085, 6.139], [2.465, 3.141, 6.763], [10.126, 7.069, 12.718], [2.119, 8.528, 7.282], [7.323, 1.287, 8.763], [10.026, 3.853, 7.592], [3.101, 0.407, 6.696], [5.366, 3.873, 5.575], [2.929, 6.506, 11.909], [0.922, 7.451, 7.344], [10.281, 8.594, 13.32], [2.633, 6.689, 13.519], [9.201, 5.213, 7.993], [2.528, 8.04, 14.414], [5.484, 5.236, 10.02], [3.167, 1.871, 7.443], [7.318, 8.254, 6.11], [9.683, 2.446, 24.296], [8.328, 9.449, 25.756], [3.077, 5.945, 25.766], [8.328, 5.945, 25.758], [9.696, 5.944, 24.289], [7.026, 4.193, 25.395], [9.696, 9.446, 24.287], [6.769, 0.866, 19.243], [6.993, 4.054, 16.626], [5.251, 6.246, 18.228], [1.781, 7.695, 25.396], [7.033, 7.696, 25.387], [4.088, 5.948, 22.124], [8.269, 0.709, 23.806], [5.878, 2.447, 25.824], [0.219, 2.44, 20.582], [7.904, 7.742, 21.706], [3.02, 4.188, 23.815], [4.326, 0.7, 20.244], [1.773, 0.697, 25.403], [2.52, 3.088, 17.78], [4.139, 9.407, 22.126], [6.863, 5.931, 21.988], [9.445, 0.748, 20.228], [5.295, 9.317, 20.305], [0.625, 2.446, 25.826], [5.548, 4.193, 24.011], [5.421, 2.517, 20.2], [2.855, 4.146, 21.695], [4.443, 5.946, 24.294], [0.3, 4.193, 24.013], [5.888, 5.951, 25.816], [1.445, 0.77, 20.235], [6.842, 9.614, 21.67], [3.032, 7.698, 23.812], [5.547, 0.7, 24.011], [4.431, 2.447, 24.303], [1.651, 2.498, 22.019], [2.872, 0.728, 21.698], [6.886, 2.335, 21.65], [5.889, 9.444, 25.817], [9.383, 2.437, 22.173], [5.558, 7.697, 24.0], [10.491, 2.481, 18.417], [7.026, 0.698, 25.395], [9.19, 5.895, 16.603], [4.443, 9.447, 24.295], [0.245, 9.565, 20.422], [3.069, 2.448, 25.784], [2.744, 7.716, 21.705], [8.27, 4.186, 23.807], [7.957, 4.186, 21.684], [0.636, 5.949, 25.82], [1.648, 9.47, 21.895], [3.077, 9.448, 25.768], [4.192, 2.486, 22.091], [0.299, 0.7, 24.012], [3.018, 0.709, 23.817], [5.433, 5.929, 20.433], [6.686, 4.282, 20.089], [1.775, 4.193, 25.402], [8.32, 2.447, 25.775], [1.473, 5.868, 21.779], [0.31, 7.696, 24.003], [9.389, 6.066, 22.165], [8.283, 7.698, 23.802], [8.088, 0.705, 21.687], [2.233, 2.907, 15.788], [9.406, 9.419, 22.082], [0.635, 9.443, 25.819], [9.614, 4.345, 20.505], [7.111, 9.41, 15.955], [5.163, 2.86, 18.145], [8.362, 4.777, 15.622], [5.593, 3.551, 14.537], [1.595, 4.665, 18.111], [8.198, 9.196, 18.53], [1.23, 7.669, 20.218], [10.459, 0.969, 17.439], [7.025, 10.166, 17.753], [2.997, 3.607, 13.968], [4.502, 3.922, 13.082], [5.474, 9.34, 18.199], [0.972, 8.523, 14.457], [2.741, 5.998, 18.051], [1.109, 4.546, 16.365], [4.323, 6.338, 16.74], [1.567, 4.017, 19.964], [0.145, 5.713, 18.746], [5.545, 2.754, 16.428], [5.357, 5.682, 13.202], [6.484, 1.301, 16.48], [0.018, 6.139, 20.566], [9.347, 7.541, 20.239], [4.186, 4.216, 20.206], [8.919, 9.138, 14.014], [4.91, 2.203, 12.491], [9.448, 3.534, 15.117], [6.558, 7.641, 20.203], [3.977, 1.974, 15.836], [4.037, 7.701, 20.196], [3.383, 9.213, 13.649], [4.038, 4.688, 16.216], [5.72, 6.691, 15.599]]}, "structure_after_r2SCAN": {"cell_angstrom": [10.5, 10.5, 31.0], "elements": "O Si O O O O Si O O O Si O O O Si O O Si O Si O Si O O O Si O Si Si O Si Si O O O O Si O O O O O Si O O O O O Si Si Si Si O O O O O O O O Si O O Si Si Si O O Si O Si O Hf O O O Hf Hf Hf O O O Hf Hf O O O Hf Hf O O Hf O O O O Hf O O Hf Hf Hf O O O O O O Hf O Hf O O O O O Hf O Hf Hf O Hf O Hf O O O O O O Hf O Hf O O O O O Hf Hf O O O O O W O W O O W W O W O O O O W O O W O O W O O O O O O O O O O O", "tags": "10101111011001011011101010001011110111000010000100101010010000010110110022222221112212211212111112211222112221112121212121212121221122121211121111111111111111111111111111111111", "positions_angstrom": [[6.692, 0.782, 13.401], [9.276, 6.598, 8.892], [0.913, 10.229, 9.618], [2.996, 5.014, 5.174], [8.804, 1.419, 16.135], [0.254, 9.846, 12.088], [10.414, 6.31, 11.433], [7.656, 6.279, 13.433], [1.563, 6.036, 6.905], [9.083, 6.42, 10.482], [0.088, 0.383, 10.864], [9.256, 2.443, 7.459], [2.486, 1.594, 8.899], [0.486, 10.847, 17.369], [8.118, 1.306, 7.348], [9.029, 0.455, 10.491], [3.655, 8.272, 11.278], [5.619, 5.34, 8.446], [2.746, 10.793, 11.271], [2.466, 0.209, 9.686], [6.49, 8.667, 13.168], [3.418, 9.474, 7.429], [3.341, 5.564, 11.152], [8.483, 7.932, 8.373], [0.957, 2.074, 14.969], [4.455, 5.193, 5.877], [5.246, 6.572, 5.515], [1.819, 4.564, 6.242], [5.881, 1.334, 12.075], [4.248, 5.209, 7.535], [3.782, 9.746, 11.937], [0.065, 3.365, 10.319], [1.299, 7.067, 11.096], [0.242, 4.676, 11.312], [0.328, 7.123, 8.838], [5.185, 10.456, 11.597], [7.286, 9.868, 13.958], [0.573, 1.972, 11.039], [0.644, 3.569, 8.746], [4.739, 2.2, 7.592], [10.146, 8.079, 6.464], [4.772, 8.794, 6.853], [6.266, 7.1, 13.43], [6.522, 4.073, 7.926], [7.016, 1.912, 6.314], [3.622, 9.763, 9.031], [6.17, 6.789, 7.973], [7.045, 1.977, 11.239], [5.922, 2.996, 6.835], [5.887, 7.631, 6.6], [8.107, 1.729, 10.108], [8.675, 8.676, 6.948], [3.162, 8.122, 15.666], [8.685, 10.321, 6.996], [8.972, 3.1, 10.072], [0.257, 4.085, 6.139], [2.465, 3.141, 6.763], [10.003, 7.237, 12.751], [2.119, 8.528, 7.282], [7.323, 1.287, 8.763], [10.026, 3.853, 7.592], [3.101, 0.407, 6.696], [5.366, 3.873, 5.575], [2.785, 6.96, 11.688], [0.922, 7.451, 7.344], [10.214, 8.809, 13.21], [2.646, 7.07, 13.332], [9.201, 5.213, 7.993], [2.473, 8.434, 14.204], [5.483, 4.895, 10.083], [3.167, 1.871, 7.443], [7.318, 8.254, 6.11], [9.438, 3.137, 23.506], [8.083, 10.14, 24.967], [2.832, 6.636, 24.976], [8.082, 6.636, 24.968], [9.45, 6.635, 23.499], [6.781, 4.884, 24.605], [9.45, 10.138, 23.498], [6.788, 1.725, 18.601], [7.05, 4.538, 15.841], [5.285, 6.78, 17.574], [1.536, 8.386, 24.606], [6.787, 8.387, 24.598], [3.864, 6.632, 21.362], [8.024, 1.4, 23.016], [5.633, 3.138, 25.034], [0.058, 3.155, 19.833], [7.735, 8.42, 20.9], [2.774, 4.879, 23.025], [4.207, 1.388, 19.486], [1.528, 1.388, 24.613], [2.45, 3.466, 16.861], [3.888, 10.099, 21.38], [6.678, 6.602, 21.253], [9.324, 1.545, 19.467], [5.045, 9.961, 19.64], [0.38, 3.137, 25.036], [5.303, 4.884, 23.221], [5.299, 3.205, 19.394], [2.668, 4.816, 20.914], [4.198, 6.637, 23.504], [0.054, 4.884, 23.223], [5.642, 6.642, 25.026], [1.324, 1.53, 19.421], [6.635, 10.317, 20.915], [2.786, 8.389, 23.022], [5.302, 1.391, 23.222], [4.186, 3.138, 23.513], [1.42, 3.179, 21.319], [2.696, 1.439, 20.912], [6.67, 3.056, 20.934], [5.643, 10.135, 25.028], [9.161, 3.141, 21.401], [5.313, 8.388, 23.21], [10.427, 3.27, 17.527], [6.781, 1.389, 24.605], [9.152, 6.484, 15.859], [4.197, 10.138, 23.506], [0.074, 10.397, 19.52], [2.824, 3.14, 24.994], [2.424, 8.384, 20.901], [8.025, 4.878, 23.017], [7.81, 4.877, 20.908], [0.391, 6.64, 25.03], [1.434, 10.2, 21.042], [2.832, 10.14, 24.978], [3.973, 3.159, 21.33], [0.054, 1.391, 23.222], [2.773, 1.4, 23.027], [5.261, 6.577, 19.747], [6.555, 4.97, 19.332], [1.529, 4.884, 24.612], [8.074, 3.138, 24.985], [1.303, 6.52, 20.83], [0.065, 8.387, 23.213], [9.233, 6.734, 21.375], [8.038, 8.389, 23.012], [7.858, 1.426, 20.833], [2.342, 3.59, 14.74], [9.198, 10.053, 21.163], [0.39, 10.134, 25.029], [9.456, 4.97, 19.674], [7.097, 9.89, 15.562], [5.086, 3.527, 17.312], [8.376, 5.342, 14.865], [5.708, 4.085, 13.615], [1.543, 4.978, 17.286], [8.316, 10.108, 18.094], [0.816, 8.431, 19.434], [10.476, 1.781, 16.477], [7.073, 10.914, 17.178], [3.172, 4.171, 13.032], [4.7, 4.484, 12.013], [5.526, 10.128, 17.625], [0.908, 8.813, 14.341], [2.813, 6.213, 17.394], [1.207, 5.148, 15.5], [4.306, 6.723, 16.142], [1.55, 4.455, 19.156], [0.195, 6.241, 17.948], [5.51, 3.34, 15.587], [5.286, 6.292, 12.47], [6.434, 1.877, 15.856], [-0.231, 6.796, 19.63], [8.869, 7.855, 19.249], [4.066, 4.875, 19.476], [8.857, 9.497, 13.744], [4.813, 2.573, 11.836], [9.524, 4.176, 14.315], [6.287, 8.329, 19.511], [4.018, 2.493, 14.948], [3.744, 8.383, 19.43], [3.378, 9.6, 13.512], [4.066, 5.088, 15.436], [5.653, 7.123, 14.955]]}, "run_times": ["melt and quench of 2 cells with the learned potential PET-MAD, 64 runs (176 atoms): 2,266 to 5,828 s each on 4 vCPUs (AMD EPYC, Intel Xeon).", "r²SCAN relaxation, 126 runs (176 atoms): 113 to 816 s each on 16 vCPUs (AMD EPYC, Intel Xeon).", "HSE06 single point, 4 runs (176 atoms): 574 to 992 s each on 16 vCPUs (AMD EPYC, Intel Xeon).", "r²SCAN relaxation (176 atoms): 554 s on 16 vCPUs (AMD EPYC)."]}